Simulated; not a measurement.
{"formula": "La4Ni3O10", "space_group": "Cmce", "property": "sound speeds, the Debye temperature, and rough estimates of the thermal conductivity", "method": {"name": "Christoffel's equation for sound, starting from the crystal as relaxed in RPBE", "program": "dft", "in_general": "The elastic constants, from strained cells in the ground state's own method, give the speeds and the Debye temperature. Cahill's model gives the conductivity of a glass, and Slack's formula a rough one for the crystal, with no scattering calculated and the anharmonicity guessed from Poisson's ratio. In our test on 51 measured crystals, with r²SCAN's elastic constants, Slack's was typically off by a factor of 2.6, either way. The ground state's own program gives the stresses. Our own scripts fit the elastic constants to them, and apply the published formulas."}, "caution": "Some of these results are doubtful; see the notes after them.", "structure": {"cell": {"a": 5.465, "b": 28.475, "c": 5.599}, "sites": [["La", "8f", 0, 0.0681, 0.494], ["La", "8f", 0, 0.1993, 0.4844], ["Ni", "4a", 0, 0, 0], ["Ni", "8f", 0, 0.1381, 0.9943], ["O", "8e", 0.25, 0.0124, 0.25], ["O", "8e", 0.25, 0.131, 0.25], ["O", "8e", 0.25, 0.3503, 0.25], ["O", "8f", 0, 0.0685, 0.9251], ["O", "8f", 0, 0.2176, 0.0553]], "relaxed_in": "RPBE", "starting_structure": "a measured one from the Crystallography Open Database"}, "values": {"longitudinal_sound_speed_of_a_polycrystal_in_km/s": null, "shear_sound_speed_of_a_polycrystal_in_km/s": null, "Debye_mean_of_the_sound_speeds_in_km/s": null, "highest_sound_speed_in_any_direction_in_km/s": null, "lowest_sound_speed_in_any_direction_in_km/s": null, "acoustic_impedance_of_a_polycrystal_in_MRayl": null, "Debye_temperature_from_the_elastic_constants_in_K": null, "least_lattice_thermal_conductivity_at_300_K_by_Cahill's_model_in_W/(m_K)": null, "lattice_thermal_conductivity_at_300_K_by_Slack's_formula_in_W/(m_K)": null}, "notes_on_the_results": {"notes": ["Sound, from the elastic constants by the DFT code's RPBE: there are no speeds to give.", "Stiffness: a strain of about 1% moves atoms by up to 0.29 Å, too far for the stresses to be taken as linear in it, so there are no reliable elastic constants. The crystal is very soft along that motion, or unstable. Atoms of the site O1 move furthest, one of them roughly along [101], under the strain ε₄ = −1.5%, ε₆ = −1.5% (x along a and y in the plane of a and b).", "A linear fit to the stresses all the same gives, in GPa, C₁₁ = 169, C₁₂ = 74.9, C₁₃ = 91.8, C₂₂ = 180, C₂₃ = 91.6, C₃₃ = 203, C₄₄ = 60.4, C₅₅ = 67.8, C₆₆ = 37.4 (atoms relaxed under strains of about 1%, x along a and y in the plane of a and b, averaged over magnetic domains). Hill's mean of those gives a bulk modulus of 118 GPa and a shear modulus of 51.5 GPa. These numbers may be far off, and don't count as results."]}, "run_times": {"this_calculation": ["RPBE relaxation in a fixed cell for the elastic constants, 9 runs (68 atoms, 256 k-points, spin-polarised): from 23 min (8 steps) to 85 min (20 steps) on 32 vCPUs, summing to 8.4 h."]}}